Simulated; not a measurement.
{"formula": "PdPtF6", "space_group": "P2_1/c", "property": "band gap", "method": {"name": "HSE06, without phonons or spin–orbit coupling", "program": "dft", "known_error": "In our one test on a magnet of a 4d or 5d metal HSE06's gap was about 2 eV wider than the measured one, and in 44 magnetic insulators of 3d metals it missed by 0.7 eV on average."}, "notes": ["The least direct gap is taken within one spin.", "Excitations within a partly filled d shell can absorb light far below this gap.", "Spin–orbit coupling, which is left out, may change this gap.", "Coordinates of k are in the reciprocal axes of the conventional cell.", "The remaining notes are on the crystal's structure and ground state.", "r²SCAN can choose the wrong magnetic order, or give one to a crystal that really has none."], "caution": "The crystal's structure or ground state is in some doubt; see the notes after the results.", "structure": {"cell": {"a": 5.101, "b": 5.581, "c": 9.1, "beta": 123.21}, "sites": [["Pd", "2a", 0, 0, 0], ["Pt", "2d", 0.5, 0, 0.5], ["F", "4e", 0.1112, 0.165, 0.4284], ["F", "4e", 0.2836, 0.6931, 0.4306], ["F", "4e", 0.4106, 0.0458, 0.2642]], "relaxed_in": "r²SCAN", "starting_structure": "a calculated one from the Alexandria database"}, "values": {"band_gap_eV": 3.07, "gap_type": "between opposite spins", "valence_top_at": "Γ", "conduction_bottom_at": "zone-boundary point k = (0.5, 0.5, −0.5)", "least_direct_gap_eV": 3.4, "least_direct_gap_at": "Γ", "band_gap_with_spin_orbit_eV": null}, "ground_state": {"method": "r²SCAN", "program": "dft", "energy_above_hull_meV_per_atom": 11, "band_gap_eV": 1.46, "band_gap_with_spin_orbit_eV": 1.39, "magnetic_order": "ferromagnetic"}, "notes_on_the_results": {"notes": ["The valence top is in the majority spin, and the conduction bottom in the other.", "HSE06 with spin–orbit coupling isn't set up here for magnets. The change that the coupling makes in r²SCAN would leave a gap of 3.00 eV, but what it does to this partly filled shell there needn't hold in HSE06.", "The remaining notes are on the crystal's structure and ground state.", "The crystal lies 11 meV per atom above another structure of this formula, a measured one (COD 1538920) in space group R-3."]}, "run_times": {"this_property": ["HSE06 single point with band energies (16 atoms, 36 k-points, bands at 8 k-points, spin-polarised): 46 s on 16 vCPUs (AMD EPYC)."]}}